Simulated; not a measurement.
{"formula": "CrZn5", "space_group": "Cmmm", "property": "altermagnetism and spin splitting", "method": {"name": "r²SCAN", "program": "dft", "known_error": "Its classing of a given order agreed with a second analysis for all 137 antiferromagnets in our tests, so it is as sure as the calculated order and structure."}, "notes": ["In the calculated order, spins are opposed in all of the Cr–Cr pairs at 3.79 Å and in none at 3.91 Å. The real crystal's pattern can be another.", "The remaining notes are on the crystal's structure and ground state.", "r²SCAN puts the magnetic metals Cr, Fe and Co too low in energy beside many of their compounds, so one that has been made can seem unstable, most of all where that element is among its competing phases.", "A non-collinear magnetic order, of which none was calculated, may be lower.", "r²SCAN can give a metal moments that are too large, or that the real one lacks, and can choose the wrong order."], "caution": "The crystal's structure or ground state is in some doubt; see the notes after the results.", "structure": {"cell": {"a": 3.792, "b": 11.47, "c": 3.911}, "sites": [["Cr", "2a", 0, 0, 0], ["Zn", "2c", 0.5, 0, 0.5], ["Zn", "4i", 0, 0.3291, 0], ["Zn", "4j", 0, 0.1638, 0.5]], "relaxed_in": "r²SCAN", "starting_structure": "a calculated one from the Alexandria database"}, "values": {"is_altermagnet": false, "largest_spin_moment_within_a_sphere_μB": 3.37}, "ground_state": {"method": "r²SCAN", "program": "dft", "energy_above_hull_meV_per_atom": 53, "magnetic_order": "antiferromagnetic"}, "notes_on_the_results": {"notes": ["It isn't an altermagnet, since a translation takes one spin's atoms to the other's, which makes the two spins' bands the same at every k-point. None of the orders that were searched is one.", "The remaining notes are on the crystal's structure and ground state.", "In its magnetic order, a distortion strains the crystal by up to 0.9% and shifts atoms by up to 0.01 Å, which is averaged out in the structure that is given."]}}